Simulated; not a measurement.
{"material": "amorphous SiO₂/largely crystalline HfO₂ with an oxide layer of 50% Sr and 50% Ta", "family": "dipole layers between amorphous silica and largely crystalline hafnia", "design": {"dopant": "Ta", "codopant": "Sr", "share": 50}, "added_cations_1e14_per_cm2": {"Sr": 3.63, "Ta": 3.63}, "method": "Learned potentials made this structure. NEP89 quenched the two films, and PET-MAD relaxed them, and then, with every mass set to 25 u, melted the middle of the stack at 5000 K, held it at 3200 K for 4.5 ps, cooled it to 1400 K in 9 ps and then to 100 K, and relaxed it. r²SCAN at 500 eV (PAW, Γ point, dipole correction) then relaxed it for up to 12 steps, towards 0.12 eV/Å. Atoms tagged 0 stayed where the potentials put them, and those tagged 2 moved as one body. The undoped stacks' and crystalline oxides' values were calculated beforehand in the DFT code, with the same PAW files. A threshold shift is the vacuum step of a blank, which is the same stack with a layer of HfO₂, less this stack's.", "check_against_measurements": "This method missed its check: for six elements, differences between mean shifts were 0.32 V off, where 0.25 was allowed and predicting no change gives 0.44. That supports a large change's direction, and not its size. The other quantities are unchecked. Measured with Sr alone, in other stacks: the most negative of five caps of unknown dose (Kirsch et al., Applied Physics Letters, 2008), whose shifts were 0.25 to 0.6 V in size (Sivasubramani et al., VLSI Symposium 2007).", "limits": "There is no silicon channel, gate metal or fixed charge, and the layer was put at the interface by hand. The potentials have no explicit long-range electrostatics. PET-MAD's energies favour large dipoles more than r²SCAN's do, so it probably exaggerates differences between layers. The slab's free faces can set its gap. The melt's height is fixed by an assumed volume for each oxide, which the added thickness mostly repeats.", "note": "This is one small glass. Its step scatters from glass to glass by 0.6 to 1.2 V, depending on the layer, so only the mean of many is a prediction. A state's shares are as the DFT code divides it among the atoms, and another division would give other shares.", "zero_of_the_shifts": "The blank only adds HfO₂ to HfO₂, which should shift nothing, yet its vacuum step lies 0.26 ± 0.05 V from that of the stack with no layer, for an unknown cause. So the zero of these shifts is unsure by about that much, and those from the blank were mostly more negative than the measured ones.", "threshold_shift_of_all_cells_V": {"mean": -0.627, "standard_error": 0.074, "cells": 128, "mean_from_the_stack_with_no_layer": -0.362}, "r2SCAN": {"vacuum_step_hafnia_less_silica_eV": 0.007, "slab_gap_eV": 3.958, "highest_filled_state_shares": {"O": 0.96, "Si": 0.0, "Hf": 0.04, "Ta": 0.0, "Sr": 0.0}, "lowest_empty_state_shares": {"O": 0.38, "Si": 0.0, "Hf": 0.36, "Ta": 0.25, "Sr": 0.0}, "threshold_shift_V": -1.862, "largest_force_left_eV_per_angstrom": 0.103, "dopants": {"Sr": {"effective_coordination_number": 5.6, "oxygen_bond_angstrom": 2.527, "share_of_its_oxygens_on_Si": 0.38, "share_of_its_oxygens_on_Hf": 0.57}, "Ta": {"effective_coordination_number": 4.48, "oxygen_bond_angstrom": 1.897, "share_of_its_oxygens_on_Si": 0.16, "share_of_its_oxygens_on_Hf": 0.68}}, "Si_O_Si_bridges": 45, "oxygens_on_one_Si": 6, "O_O_bonds": 0}, "structure_from_the_learned_potentials": {"cell_angstrom": [10.5, 10.5, 29.0], "elements": "O O O O O O O O O O Si O O Si O Si O Si Si Si O O Si O Si Si O O O O O O O O O Si Si Si Si O O O O Si Si Si Si O O O O O O Si O Si Si Si O Si Si O O O Si O O O O O O O Hf O O Hf O O O Hf Hf O Hf O Hf Hf Hf Hf O Hf O O Hf O O O Hf Hf Hf O O O O O O O O O O O O Hf Hf O Hf Hf O O O Hf O O Hf O O O O O Hf O O O O O O Hf O O Hf O O O O Hf O O O O O Ta Ta O O Sr O Sr Sr Ta O O Ta Sr O O O O", "tags": "0000001010011001100101110011100000010111111100110101001010111010101111111112112222111122112121221122222111122212112212111111212121221221221122221111111111111111111111", "positions_angstrom": [[5.554, 1.892, 5.994], [6.562, 4.452, 5.486], [10.26, 9.547, 7.431], [0.335, 1.472, 8.55], [4.855, 10.169, 7.358], [3.696, 0.195, 5.018], [0.246, 6.668, 10.457], [0.95, 10.071, 5.104], [1.689, 9.503, 12.359], [6.982, 8.707, 7.459], [5.445, 3.518, 6.288], [3.772, 8.658, 13.511], [4.574, 0.818, 11.222], [2.313, 3.588, 5.922], [0.058, 5.784, 7.697], [3.685, 6.996, 9.607], [3.844, 4.886, 13.276], [0.138, 5.9, 6.082], [1.889, 1.726, 8.154], [2.819, 8.311, 12.253], [4.656, 7.613, 8.264], [2.32, 6.312, 8.957], [8.26, 7.178, 13.319], [8.086, 3.678, 9.118], [2.177, 0.62, 5.478], [10.296, 10.442, 8.76], [0.371, 5.055, 12.784], [1.938, 1.386, 11.555], [9.378, 2.374, 10.878], [8.821, 9.131, 5.401], [3.919, 3.954, 5.83], [5.776, 3.847, 7.878], [0.394, 7.495, 5.733], [2.238, 0.575, 7.086], [6.264, 9.827, 5.218], [5.888, 10.354, 11.124], [7.304, 8.705, 5.846], [3.371, 1.794, 10.81], [0.767, 5.781, 9.17], [9.782, 7.487, 12.765], [8.857, 0.104, 9.458], [6.6, 5.746, 9.854], [3.414, 8.225, 10.702], [4.394, 4.697, 11.825], [7.601, 5.665, 5.928], [6.919, 4.729, 8.682], [8.764, 0.903, 10.872], [5.911, 9.401, 12.38], [7.612, 5.646, 7.55], [4.194, 5.804, 10.615], [9.173, 5.46, 5.482], [9.938, 0.209, 11.836], [2.057, 3.175, 7.469], [10.387, 9.056, 5.889], [0.896, 9.91, 9.862], [5.102, 0.3, 5.874], [7.128, 5.472, 11.356], [5.566, 8.991, 8.224], [0.25, 4.292, 9.709], [1.011, 0.034, 11.356], [9.274, 3.82, 10.214], [7.103, 7.134, 5.391], [8.619, 4.831, 11.322], [1.957, 2.213, 5.055], [0.442, 6.514, 12.088], [1.336, 4.87, 5.572], [5.884, 9.57, 9.708], [7.253, 6.894, 12.076], [3.71, 3.288, 11.263], [1.932, 6.992, 12.465], [3.032, 1.634, 9.267], [7.237, 0.793, 11.319], [5.111, 9.601, 17.924], [3.601, 0.878, 17.835], [2.55, 6.016, 18.522], [1.246, 7.207, 22.45], [3.961, 1.834, 15.349], [5.35, 4.577, 19.623], [8.246, 5.842, 23.926], [9.996, 4.542, 23.555], [4.748, 1.958, 22.453], [4.748, 5.839, 23.922], [3.493, 4.982, 19.952], [0.843, 0.915, 15.366], [10.031, 2.1, 16.106], [6.412, 6.457, 19.448], [6.494, 9.791, 23.552], [6.499, 4.546, 23.553], [8.16, 7.031, 20.325], [8.279, 10.275, 17.54], [6.495, 8.319, 22.16], [1.247, 7.23, 20.412], [1.245, 1.957, 22.454], [1.259, 1.929, 20.347], [1.245, 8.647, 23.975], [8.244, 0.589, 23.929], [1.678, 4.664, 17.214], [9.954, 7.726, 19.724], [9.994, 9.793, 23.553], [2.997, 3.068, 22.168], [9.996, 3.069, 22.167], [8.243, 8.648, 23.972], [4.75, 3.399, 23.979], [8.57, 3.968, 16.2], [2.866, 3.4, 18.584], [8.453, 0.763, 15.861], [4.742, 1.956, 20.311], [4.743, 0.589, 23.925], [9.996, 8.318, 22.163], [2.996, 8.32, 22.163], [1.499, 9.972, 19.723], [8.246, 7.207, 22.448], [2.983, 0.897, 19.83], [3.452, 4.278, 16.245], [4.745, 7.207, 22.448], [2.997, 4.542, 23.555], [0.01, 3.779, 17.954], [1.247, 5.838, 23.923], [4.43, 6.931, 20.15], [6.539, 2.418, 19.46], [9.704, 6.394, 18.239], [0.877, 8.245, 18.067], [9.889, 4.552, 14.464], [0.935, 3.616, 15.56], [8.247, 3.4, 23.979], [7.924, 3.937, 19.326], [9.993, 5.79, 21.967], [5.438, 9.646, 15.773], [8.246, 1.956, 22.455], [6.37, 8.239, 18.472], [1.246, 3.396, 23.982], [2.989, 0.541, 21.968], [6.602, 0.591, 18.345], [2.996, 5.792, 21.968], [9.992, 0.54, 21.97], [2.693, 8.207, 19.253], [4.746, 8.647, 23.976], [6.493, 0.541, 21.968], [10.15, 0.77, 19.897], [4.101, 9.65, 19.725], [1.243, 0.588, 23.927], [6.498, 5.791, 21.965], [6.499, 3.069, 22.166], [2.995, 9.794, 23.553], [3.481, 8.526, 17.45], [9.197, 9.525, 19.347], [8.31, 5.865, 14.253], [0.384, 5.918, 15.957], [9.506, 2.707, 14.137], [8.757, 4.748, 17.912], [4.063, 2.612, 17.02], [5.587, 6.959, 14.657], [6.038, 4.471, 11.996], [2.757, 10.034, 15.574], [7.706, 8.517, 14.031], [2.467, 3.058, 13.849], [6.128, 4.852, 15.406], [5.685, 8.662, 14.192], [0.851, 8.569, 15.186], [8.302, 1.661, 20.31], [0.019, 7.699, 16.528], [9.667, 10.036, 14.176], [9.767, 1.114, 17.96], [8.873, 8.587, 16.564], [7.085, 5.765, 17.663], [5.821, 2.936, 17.486]]}, "structure_after_r2SCAN": {"cell_angstrom": [10.5, 10.5, 29.0], "elements": "O O O O O O O O O O Si O O Si O Si O Si Si Si O O Si O Si Si O O O O O O O O O Si Si Si Si O O O O Si Si Si Si O O O O O O Si O Si Si Si O Si Si O O O Si O O O O O O O Hf O O Hf O O O Hf Hf O Hf O Hf Hf Hf Hf O Hf O O Hf O O O Hf Hf Hf O O O O O O O O O O O O Hf Hf O Hf Hf O O O Hf O O Hf O O O O O Hf O O O O O O Hf O O Hf O O O O Hf O O O O O Ta Ta O O Sr O Sr Sr Ta O O Ta Sr O O O O", "tags": "0000001010011001100101110011100000010111111100110101001010111010101111111112112222111122112121221122222111122212112212111111212121221221221122221111111111111111111111", "positions_angstrom": [[5.554, 1.892, 5.994], [6.562, 4.452, 5.486], [10.26, 9.547, 7.431], [0.335, 1.472, 8.55], [4.855, 10.169, 7.358], [3.696, 0.195, 5.018], [0.2, 6.564, 10.477], [0.95, 10.071, 5.104], [1.595, 9.352, 12.358], [6.982, 8.707, 7.459], [5.445, 3.518, 6.288], [3.661, 8.476, 13.52], [4.577, 0.827, 11.219], [2.313, 3.588, 5.922], [0.058, 5.784, 7.697], [3.67, 6.94, 9.598], [3.972, 4.819, 13.274], [0.138, 5.9, 6.082], [1.889, 1.726, 8.154], [2.717, 8.151, 12.262], [4.656, 7.613, 8.264], [2.3, 6.258, 8.953], [8.122, 7.018, 13.355], [8.074, 3.657, 9.095], [2.177, 0.62, 5.478], [10.296, 10.442, 8.76], [0.257, 4.894, 12.823], [1.914, 1.254, 11.573], [9.343, 2.323, 10.874], [8.821, 9.131, 5.401], [3.919, 3.954, 5.83], [5.776, 3.847, 7.878], [0.394, 7.495, 5.733], [2.238, 0.575, 7.086], [6.264, 9.827, 5.218], [5.847, 10.301, 11.162], [7.304, 8.705, 5.846], [3.32, 1.73, 10.834], [0.749, 5.729, 9.177], [9.625, 7.318, 12.735], [8.847, 0.095, 9.437], [6.612, 5.769, 9.83], [3.345, 8.118, 10.722], [4.384, 4.594, 11.778], [7.601, 5.665, 5.928], [6.919, 4.729, 8.682], [8.736, 0.846, 10.878], [5.791, 9.346, 12.41], [7.612, 5.646, 7.55], [4.178, 5.717, 10.579], [9.173, 5.46, 5.482], [9.906, 0.13, 11.82], [2.057, 3.175, 7.469], [10.387, 9.056, 5.889], [0.882, 9.864, 9.844], [5.102, 0.3, 5.874], [7.07, 5.355, 11.325], [5.566, 8.991, 8.224], [0.233, 4.223, 9.68], [0.973, -0.076, 11.364], [9.256, 3.766, 10.204], [7.103, 7.134, 5.391], [8.586, 4.776, 11.306], [1.957, 2.213, 5.055], [0.322, 6.356, 12.122], [1.336, 4.87, 5.572], [5.853, 9.547, 9.72], [7.072, 6.714, 12.151], [3.546, 3.246, 11.298], [1.827, 6.833, 12.477], [3.008, 1.61, 9.279], [7.224, 0.698, 11.347], [4.8, 9.266, 17.991], [3.273, 0.572, 17.815], [2.218, 5.695, 18.52], [0.876, 6.848, 22.432], [3.66, 1.558, 15.311], [4.998, 4.215, 19.611], [7.876, 5.482, 23.907], [9.626, 4.183, 23.536], [4.378, 1.599, 22.435], [4.378, 5.479, 23.904], [3.146, 4.647, 19.954], [0.538, 0.607, 15.539], [9.731, 1.853, 16.147], [6.07, 6.086, 19.485], [6.124, 9.432, 23.534], [6.129, 4.186, 23.534], [7.826, 6.684, 20.304], [7.934, 10.012, 17.47], [6.125, 7.959, 22.142], [0.876, 6.905, 20.384], [0.875, 1.597, 22.436], [0.894, 1.592, 20.325], [0.875, 8.288, 23.957], [7.874, 0.23, 23.911], [1.384, 4.353, 17.199], [9.591, 7.423, 19.696], [9.624, 9.433, 23.535], [2.627, 2.708, 22.15], [9.626, 2.709, 22.148], [7.873, 8.288, 23.954], [4.38, 3.039, 23.961], [8.283, 3.732, 16.157], [2.534, 3.083, 18.527], [8.155, 0.523, 15.814], [4.371, 1.614, 20.29], [4.373, 0.23, 23.906], [9.626, 7.959, 22.144], [2.626, 7.96, 22.144], [1.133, 9.638, 19.691], [7.876, 6.847, 22.429], [2.611, 0.558, 19.812], [3.186, 3.999, 16.219], [4.375, 6.847, 22.43], [2.627, 4.183, 23.537], [-0.302, 3.45, 17.89], [0.877, 5.478, 23.905], [4.072, 6.563, 20.161], [6.188, 2.092, 19.478], [9.376, 6.078, 18.2], [0.548, 7.928, 18.017], [9.672, 4.28, 14.448], [0.692, 3.321, 15.513], [7.877, 3.04, 23.961], [7.594, 3.618, 19.322], [9.623, 5.43, 21.949], [5.26, 9.419, 15.847], [7.876, 1.596, 22.436], [5.978, 7.851, 18.526], [0.875, 3.037, 23.964], [2.618, 0.181, 21.95], [6.271, 0.266, 18.358], [2.626, 5.432, 21.95], [9.622, 0.181, 21.951], [2.334, 7.871, 19.226], [4.376, 8.287, 23.958], [6.123, 0.181, 21.95], [9.773, 0.44, 19.883], [3.733, 9.312, 19.73], [0.873, 0.228, 23.909], [6.128, 5.431, 21.947], [6.129, 2.71, 22.147], [2.624, 9.434, 23.535], [3.174, 8.218, 17.439], [8.843, 9.212, 19.283], [8.192, 5.72, 14.297], [0.15, 5.63, 15.947], [9.26, 2.445, 14.111], [8.434, 4.437, 17.91], [3.765, 2.293, 17.003], [5.502, 6.828, 14.678], [6.002, 4.236, 11.776], [2.486, 9.754, 15.576], [7.58, 8.38, 14.017], [2.421, 3.111, 13.874], [5.843, 4.678, 15.457], [5.557, 8.527, 14.228], [0.539, 8.301, 15.16], [7.931, 1.333, 20.31], [-0.31, 7.406, 16.481], [9.481, 9.906, 14.136], [9.354, 0.874, 17.973], [8.547, 8.296, 16.569], [6.76, 5.437, 17.673], [5.516, 2.605, 17.477]]}, "run_times": ["melt and quench of 2 cells with the learned potential PET-MAD, 64 runs (166 atoms): 3,141 to 6,192 s each on 4 vCPUs (AMD EPYC).", "r²SCAN relaxation, 128 runs (166 atoms): 117 to 1,399 s each on 16 vCPUs (AMD EPYC, Intel Xeon).", "HSE06 single point, 4 runs (166 atoms): 472 to 750 s each on 16 vCPUs (AMD EPYC, Intel Xeon)."]}